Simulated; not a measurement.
{"title": "A matched pair for the selective deposition of Mo: Mo(cht)(CO)₃, with butanal as the inhibitor, on TiN(100) and on SiO₂", "precursor": "Mo(cht)(CO)₃ [tricarbonyl(cycloheptatriene)molybdenum]", "inhibitor": "butanal", "co-reactant": "H₂ [hydrogen]", "series": ["Selective deposition: each precursor, after butanal, on two surfaces. The first is bare TiN(100), and the second is amorphous SiO₂ with 4.1 OH per nm²", "Selective deposition: Mo(cht)(CO)₃ [tricarbonyl(cycloheptatriene)molybdenum], after each inhibitor, on two surfaces. The first is bare TiN(100), and the second is amorphous SiO₂ with 4.1 OH per nm²"], "method": "Plane-wave PAW DFT, on periodic slabs. Learned potentials quenched any glass and proposed the poses and paths, and r²SCAN+rVV10 refined the lowest, so it gives the structures, bond lengths and charges. The other functionals' energies are single points on those structures, with hybrids only where the slab has a gap. A lower pose or path may exist, and only a few sorts of first reaction were searched. On a layer those were up to three sorts at what is left of the surface, and one attack on the inhibitor.", "known_errors": "Such calculations failed our test of whether they predict a measured selectivity. A kinetic rule, which we fixed beforehand, turned their energies into a call of growth on one surface, on the other, or with no selectivity. It was right for 22 of 50 published cases (44%), where always saying “no selectivity” is right for 25. Of the 25 selective cases it got 6 and had 3 backwards, and it called 9 of the other 25 selective. Where all the functionals agreed it was right for 19 of 38. On 24 further cases it got 11, as does that same guess. This tests the slabs, the energies and that rule together, and says nothing of any one energy's accuracy. The simpler comparisons of rates that are given here weren't tested themselves, and neither they nor the methods' agreement should be read as a forecast of whether or where a film grows. Each surface is one small, ideal patch, which is taken to stay as it is. A rate is that of the most reactive site that was found, however scarce, so a face with few such sites can seem as reactive as one with many. Steps, grain boundaries, dirt, later reactions, the precursor's decomposition in the gas and the growth of nuclei are left out, so a ratio of first steps' rates isn't a film's selectivity. This method's transition states missed our check against measurements: r²SCAN+rVV10 put 18 of 19, mostly of small molecules on silicon and metals, lower against the gas than experiments do, and was off by 0.38 eV on average (76% of their mean size, or 3.7 decades in a rate at 250 °C), and rev-vdW-DF2 by 0.30 eV (59%). A second check judged r²SCAN+rVV10's mean errors by pass marks that we fixed beforehand. Its measurements are mostly of small molecules, and its desorptions mostly of weakly bound ones, near 200 K. The 55 free-energy barriers to desorption from metals were 22% off, mostly too high, which passes, but is no better than guessing one value for all (rev-vdW-DF2 was 30% off, mostly too low, and misses). Without Au and Ag r²SCAN+rVV10's error is 32%, which would miss. The 31 on bare oxides and graphite were 18% off, which passes (rev-vdW-DF2 was 29% off, and misses). The 20 prefactors of desorption were 1.5 decades off, mostly too high, which only just passes, but is no better than guessing one value for all. The 16 free-energy barriers to a first reaction on metals were 26% off, mostly too low, which misses (rev-vdW-DF2 was 26% off, mostly too low, and misses). The 14 free-energy barriers to a layer's decomposition on metals were 51% off, mostly too high, which misses, and is no better than guessing one value for all (rev-vdW-DF2 was 50% off, and misses). The worst was four times too high, in a perfect layer that left its fragments no free site, and 3 more layers gave no value. The 10 chances that a precursor reacts at a collision were 4.2 decades off, too high in 8, which misses, and is no better than guessing one value for all (rev-vdW-DF2 was 4.0 decades off, too high in 8, and misses). About half of those references are our estimates from the dose that saturates a face, whereas the calculation is for its best site. The 12 chances that H₂ or CH₄ reacts at a collision with a metal were 1.6 decades off, too high in 12, which passes (rev-vdW-DF2 was 1.0 decades off, too high in 10, and passes). The 43 full layers' densities were 27% off, which misses. On metals the outcome was right for 42 of 43 molecules that react on heating, and 18 of 27 that leave whole, which misses. Another 5 of its slowest cases hadn't ended. No rate was checked for a precursor of Mo, Ru or Hf, on a native oxide, or for any precursor on a layer. The SiO₂ slab isn't in its lowest form. The values here count from the slab as it was prepared, unless they say otherwise.", "definitions": "Energies are electronic ones, in eV, with no zero-point term. A binding energy, a top and a reaction energy count from the surface and the molecule apart, and are negative where they lie lower. A reaction's top is its highest saddle, or what stands in for one, and its products may lie higher still. Its barrier is that top above the whole molecule's bound state, as it's given. No barrier was searched between that state and the gas or a path's start, so the desorption barrier is taken as the binding's size. A reaction's values are those of the site where its path was followed, and its product may lie lower at another. A table of the fastest reaction's rates takes each method's own fastest at each temperature. But on a layer each reaction's way in from the gas was followed too, and gives the top where it's the harder step. A layer's loss counts from the intact layer, with any co-reactant apart. It's that of one of the better-held molecules, so a weaker one may go sooner, and the last ones later. A method that has no value for it is given r²SCAN+rVV10's in the fates. Those and the uptakes are a freshly dosed layer's, before any co-reactant. A star marks what is bound to the surface, and ·H a molecule or ligand that has taken up a hydrogen.", "rates": {"about": "Rates are by transition-state theory, from each named method's energies on r²SCAN+rVV10's structures, with a value for each temperature. The spread is the range of the methods' logarithms. rev-vdW-DF2 and optB88-vdW are close kin, so their agreement shows little. Gases are ideal, with their translation, rigid rotation, symmetry number and spin. Calculated vibrations are r²SCAN+rVV10's harmonic ones, of the whole molecule and of the surface's light atoms that it engages. A small imaginary one counts as real, and any under 50 cm⁻¹ is raised to that. Estimated vibrations come from a rule of ours, which turns a gas's rigid motions into soft vibrations and is fitted to calculated ones, so their prefactors are only typical ones. On 919 calculated states, most of them outside that fit, it misses the free energy's thermal part by 12% on average (about 13-fold in a rate at 280 °C), and by far more with bulky ligands, so it's shifted to match a like calculated state where there is one. For a bulky precursor that is bonded or reacting on an insulator's layer, that shift instead comes from fits of ours to how tightly its structure is held, made on about 4,000 calculated states. With each face left out in turn, they miss those states' thermal part by 5% on average (about threefold in a rate at 250 °C). They're less sure in the most crowded states, and at a top that is no saddle. On a conductor's layer the same fits are used, and are less sure, since they were made on insulators. They're corrected there by half of their mean miss on the clean face, for that precursor or else for others. Every site is taken to cover 0.2 nm², to match the calculated one, to ignore its neighbours and to trap each molecule that strikes it while it's empty. Desorption follows from that by detailed balance. “At once” marks a constant over kT/h, about 10¹³ s⁻¹, where this theory fails and no spread is given. A reaction's rate is how fast an unreacted site is converted for good, if that were its only reaction. A product can fall back until its by-product leaves, or until a further step uses it up, which is assumed to take a second. Only the time that a site spends unreacted is counted, so a rate can exceed that step's. A layer's group that leaves as a molecule counts as lost only once it's in the gas. An H atom that splits off an arriving molecule on a metal is assumed not to return. The rate includes the wait for a molecule, so it can't exceed the collisions, and methods that all reach that limit may still differ on the barrier. Tunnelling, other conformers and a weakly bound molecule's free gliding are left out, so the spread isn't the whole error. These are single steps on an ideal face, and not rates of growth.", "celsius": [150, 250, 350], "pressures_Pa": {"precursor": 10, "inhibitor": 100, "co-reactant": 100}}, "surfaces": {"TiN(100)": {"is": "bare TiN(100)", "work_function_eV": {"r²SCAN+rVV10": 2.79}}, "SiO₂": {"is": "amorphous SiO₂ with 4.1 OH per nm²", "note": "This is one patch of 1.5 nm² of one glass, whose sites differ from each other and from other patches'. It has strained small rings, and hollows about 5 Å deep.", "slab's_band_edges_from_the_vacuum_eV": {"r²SCAN+rVV10": {"highest_filled": -8.15, "lowest_empty": -1.93}, "HSE06-D3(BJ)": {"highest_filled": -9.09, "lowest_empty": -1.75}}}}, "precursor_on_the_clean_surfaces": {"TiN(100)": {"cell": "1.16 nm², 104 atoms before the gas, 3×3 k-points and 540 eV", "doubts": ["Some of these results are doubtful; see the notes after them."], "whole_molecule": {"held_by": "1 bond between its Mo and the face's N and 3 bonds between its C and the face's Ti", "shortest_distances_Å": {"its Mo to the face's N": 2.1, "its C to the face's Ti": 2.57}, "its_most_stretched_bond": "Mo–C, by 92%", "bader_charge_of_the_bound_molecule_e": -1.02, "binding_energy_eV": {"r²SCAN+rVV10": -2.32, "rev-vdW-DF2": -1.86, "optB88-vdW": -2.1, "spread": "0.46 eV (20%)"}, "vibrations": "calculated", "desorption": {"log10_prefactor_per_second_at_250_C": 19.4, "log10_rate_constant_per_second": {"r²SCAN+rVV10": [-7.8, -2.6, 0.9], "rev-vdW-DF2": [-2.3, 1.9, 4.7], "optB88-vdW": [-5.2, -0.4, 2.7], "spread": [5.5, 4.5, 3.8]}}}, "fastest_reaction_by_r²SCAN+rVV10_at_250_C": {"equation": "Mo(cht)(CO)₃ → Mo(cht)(CO)₂* + CO*", "doubts": ["Its top is the highest structure on the lowest way through all that DFT's search calculated, and may be no true saddle.", "Some of these results are doubtful; see the notes after them."], "sort": "scission of its Mo–CO bond", "lengths_at_its_top_Å": {"Mo–C, parting": 2.22}, "bader_charge_of_the_gas's_atoms_at_its_end_e": -1.18, "reaction_energy_eV": {"r²SCAN+rVV10": -2.63, "rev-vdW-DF2": -2.12, "optB88-vdW": -2.36, "spread": "0.51 eV (19%)"}, "vibrations": "calculated", "log10_prefactor_per_second_at_250_C": 13.5, "notes_on_the_results": {"doubts": ["An approximate top stands in for its transition state, so its rate is rough. By r²SCAN+rVV10 at 250 °C its product mostly falls back, so its rate rests on the assumed further step, and would be higher if that is quicker.", "Its reaction energy is that of a lower form of the product, to which no way was calculated."]}}, "other_reactions": [{"equation": "Mo(cht)(CO)₃ → MoC₁₀H₈O₃*, with new covalent bonds", "r²SCAN+rVV10": {"reaction_energy_eV": -1.68}, "notes_on_the_results": {"doubts": ["At 250 °C its product mostly falls back."]}}, {"equation": "Mo(cht)(CO)₃ → C₁₀H₇MoO₃* + H*, by C–H scission, on the face's metal atoms", "r²SCAN+rVV10": {"reaction_energy_eV": -1.13}}, {"equation": "Mo(cht)(CO)₃ → C₁₀H₇MoO₃* + H*, by C–H scission, with the H going to the face's N", "doubts": ["Some of these results are doubtful; see the notes after them."], "r²SCAN+rVV10": {"reaction_energy_eV": -0.84}, "notes_on_the_results": {"doubts": ["At 250 °C its product mostly falls back.", "Its reaction energy is that of a lower form of the product, to which no way was calculated."]}}], "notes_on_the_results": {"doubts": ["The bound molecule has a bond far longer than in the gas (Mo–C, by 92%), so it's only loosely called whole. Its binding, and the barriers that count from it, are those of a molecule that has already opened or partly come apart."]}}, "SiO₂": {"cell": "1.45 nm², 101 atoms before the gas, 1×1 k-points and 540 eV", "doubts": ["The loss of its triene wasn't among the sorts that were searched, and might be faster than any that is given."], "whole_molecule": {"held_by": "2 hydrogen bonds between its O and the face's H", "shortest_distances_Å": {"its O to the face's H": 1.8}, "its_most_stretched_bond": "Mo–C, by 3%", "bader_charge_of_the_bound_molecule_e": 0.03, "binding_energy_eV": {"r²SCAN+rVV10": -1.15, "rev-vdW-DF2": -1.04, "optB88-vdW": -1.39, "HSE06-D3(BJ)": -1.27, "ωB97M-V": -1.16, "spread": "0.35 eV (30%)"}, "vibrations": "calculated", "desorption": {"log10_prefactor_per_second_at_250_C": 19.2, "log10_rate_constant_per_second": {"r²SCAN+rVV10": [6.8, 9.2, 10.8], "rev-vdW-DF2": [8.1, 10.3, 11.7], "optB88-vdW": [4.0, 6.9, 8.8], "HSE06-D3(BJ)": [5.3, 8.0, 9.8], "ωB97M-V": [6.7, 9.1, 10.7], "spread": [4.1, 3.4, 2.9]}}}, "fastest_reaction_by_r²SCAN+rVV10_at_250_C": {"equation": "O–H* + Mo(cht)(CO)₃ → O–Mo(CO)₃(cht·H)*", "doubts": ["Some of these results are doubtful; see the notes after them."], "sort": "addition of the face's O–H to its cht ligand and its Mo", "lengths_at_its_top_Å": {"O–H, parting": 1.39, "H–C, forming": 1.4, "Mo–O, forming": 3.32}, "bader_charge_of_the_gas's_atoms_at_its_end_e": 0.75, "reaction_energy_eV": {"r²SCAN+rVV10": -1.12, "rev-vdW-DF2": -1.01, "optB88-vdW": -1.33, "HSE06-D3(BJ)": -1.15, "ωB97M-V": -1.28, "spread": "0.32 eV (29%)"}, "vibrations": "calculated", "log10_prefactor_per_second_at_250_C": 13.8, "notes_on_the_results": {"doubts": ["By r²SCAN+rVV10 at 250 °C its product mostly falls back, so its rate rests on the assumed further step, and would be higher if that is quicker.", "A path with a saddle 0.14 eV lower was passed over, for its poorer product or its other stages."]}}, "other_reactions": [{"equation": "Mo(cht)(CO)₃ → Mo(cht)(CO)₂* + CO", "r²SCAN+rVV10": {"reaction_energy_with_the_by_product_in_the_gas_eV": 0.73}}]}}, "inhibitor_on_the_clean_surfaces": {"TiN(100)": {"cell": "1.16 nm², 104 atoms before the gas, 3×3 k-points and 540 eV", "whole_molecule": {"held_by": "1 bond between its O and the face's Ti and 1 bond between its C and the face's Ti", "shortest_distances_Å": {"its O to the face's Ti": 1.83, "its C to the face's Ti": 2.26}, "its_most_stretched_bond": "C–O, by 19%", "bader_charge_of_the_bound_molecule_e": -1.01, "binding_energy_eV": {"r²SCAN+rVV10": -1.59, "rev-vdW-DF2": -1.19, "optB88-vdW": -1.39, "spread": "0.40 eV (25%)"}, "vibrations": "calculated", "desorption": {"log10_prefactor_per_second_at_250_C": 18.6, "log10_rate_constant_per_second": {"r²SCAN+rVV10": [0.4, 3.9, 6.2], "rev-vdW-DF2": [5.1, 7.7, 9.4], "optB88-vdW": [2.8, 5.8, 7.9], "spread": [4.7, 3.8, 3.2]}}}, "fastest_reaction_by_r²SCAN+rVV10_at_250_C": {"equation": "butanal → C₄H₇O* + H*, by C–H scission, on the face's metal atoms", "doubts": ["Some of these results are doubtful; see the notes after them."], "sort": "scission of one of its C–H bonds on the face's metal atoms", "lengths_at_its_top_Å": {"C–H, parting": 1.64}, "bader_charge_of_the_gas's_atoms_at_its_end_e": -1.18, "vibrations": "calculated", "log10_prefactor_per_second_at_250_C": 13.5, "notes_on_the_results": {"doubts": ["By r²SCAN+rVV10 at 250 °C its H could return within a second, so its rate holds only if that H is carried off."]}}, "other_reactions": [{"equation": "butanal → C₄H₈O*, with new covalent bonds", "notes_on_the_results": {"doubts": ["At 250 °C its product mostly falls back."]}}, {"equation": "butanal → C₄H₇O* + H*, by C–H scission, with the H going to the face's N", "notes_on_the_results": {"doubts": ["At 250 °C its product mostly falls back."]}}]}, "SiO₂": {"cell": "1.45 nm², 101 atoms before the gas, 1×1 k-points and 540 eV", "whole_molecule": {"held_by": "2 hydrogen bonds between its O and the face's H", "shortest_distances_Å": {"its O to the face's H": 1.8}, "bader_charge_of_the_bound_molecule_e": 0.05, "binding_energy_eV": {"r²SCAN+rVV10": -1.19, "rev-vdW-DF2": -1.14, "optB88-vdW": -1.36, "HSE06-D3(BJ)": -1.23, "ωB97M-V": -1.19, "spread": "0.22 eV (18%)"}, "vibrations": "calculated", "desorption": {"log10_prefactor_per_second_at_250_C": 18.0, "log10_rate_constant_per_second": {"r²SCAN+rVV10": [5.1, 7.6, 9.2], "rev-vdW-DF2": [5.7, 8.1, 9.6], "optB88-vdW": [3.0, 5.9, 7.8], "HSE06-D3(BJ)": [4.6, 7.2, 8.9], "ωB97M-V": [5.1, 7.6, 9.2], "spread": [2.7, 2.2, 1.8]}}}, "fastest_reaction_by_r²SCAN+rVV10_at_250_C": {"equation": "O–H* + butanal → O–(butanal·H)*", "doubts": ["Some of these results are doubtful; see the notes after them."], "sort": "addition of the face's O–H across its C=O bond", "lengths_at_its_top_Å": {"O–H, parting": 1.63, "H–O, forming": 1.02, "C–O, forming": 2.07}, "bader_charge_of_the_gas's_atoms_at_its_end_e": -0.03, "vibrations": "calculated", "log10_prefactor_per_second_at_250_C": 12.4, "notes_on_the_results": {"doubts": ["By r²SCAN+rVV10 at 250 °C its product mostly falls back, so its rate rests on the assumed further step, and would be higher if that is quicker."]}}, "other_reactions": [{"equation": "butanal → C₄H₈O*, with new covalent bonds"}]}}, "inhibitor_layers": {"TiN(100)": {"form": "a layer of C₄H₇O from butanal, held by O–Ti bonds (butanal → C₄H₇O* + ½ H₂)", "molecules_in_the_cell": 10, "molecules_per_nm2": 5.6, "height_Å": 6.5, "bonds_to_the_face": {"O–Ti": {"for_each_molecule": 1.0, "mean_Å": 1.87}, "C–Ti": {"for_each_molecule": 0.2, "mean_Å": 2.59}}, "share_of_the_face_hidden_from_above": 0.99, "widest_opening_from_above_Å": 0.6, "widest_opening_with_one_missing_Å": 0.5, "energy_of_adding_the_first_eV": {"r²SCAN+rVV10": -1.5, "rev-vdW-DF2": -1.24, "optB88-vdW": -1.39, "spread": "0.26 eV (17%)"}, "loss_by_H₂": {"equation": "C₄H₇O* + H₂ → butanal + H*", "doubts": ["Some of these results are doubtful; see the notes after them."], "note": "In r²SCAN+rVV10 its top is crossed far faster than this, and the rate is set by the escape of what leaves.", "reaction_energy_with_the_by_product_adsorbed_eV": {"r²SCAN+rVV10": 0.52, "rev-vdW-DF2": 0.58, "optB88-vdW": 0.53, "spread": "0.06 eV (12%)"}, "reaction_energy_with_the_by_product_in_the_gas_eV": {"r²SCAN+rVV10": 1.76, "rev-vdW-DF2": 1.54, "optB88-vdW": 1.75, "spread": "0.22 eV (12%)"}, "vibrations": "calculated", "log10_rate_per_molecule_per_second": {"r²SCAN+rVV10": [-11.5, -7.4, -4.7], "rev-vdW-DF2": [-8.9, -5.3, -3.1], "optB88-vdW": [-11.4, -7.3, -4.7], "spread": [2.6, 2.1, 1.6]}, "notes_on_the_results": {"doubts": ["The layer is crowded, in that its weakest molecule gains 0.4 eV less than a lone one in r²SCAN+rVV10. Any one molecule's loss can relieve that, so a fast loss may only thin the layer."]}}}, "SiO₂": {"no_layer": "No layer was built, since by r²SCAN+rVV10 the whole molecule leaves within a second even at 100 °C, and no reaction that was found would leave a lasting product within an hour at 1 kPa and up to 400 °C."}}, "precursor_on_a_full_layer": {"TiN(100)": {"cell": "1.78 nm², with 280 atoms in the slab and its layer, 2×2 k-points and a cutoff of 540 eV", "not_searched": ["The clean face's reaction Mo(cht)(CO)₃ → C₁₀H₇MoO₃* + H*, by C–H scission, with the H going to the face's N wasn't searched here.", "The clean face's reaction Mo(cht)(CO)₃ → MoC₁₀H₈O₃*, with new covalent bonds wasn't searched here.", "The products of scission of its Mo–CO bond didn't keep their bonds as DFT relaxed them."], "whole_molecule": {"held_by": "no bond or hydrogen bond, going by distances", "shortest_distances_Å": {"its O to an inhibitor's H": 2.45}, "height_of_its_Mo_above_the_undisturbed_layer's_highest_heavy_atom_Å": 1.4, "bader_charge_of_the_bound_molecule_e": -0.02, "binding_energy_eV": {"r²SCAN+rVV10": -0.61, "rev-vdW-DF2": -0.53, "optB88-vdW": -0.85, "spread": "0.32 eV (52%)"}, "vibrations": "estimated", "desorption": {"log10_rate_constant_per_second": {"r²SCAN+rVV10": [12.0, "at once", "at once"], "rev-vdW-DF2": ["at once", "at once", "at once"], "optB88-vdW": [9.2, 10.9, 12.0]}}}, "fastest_reaction_by_r²SCAN+rVV10_at_250_C": {"equation": "[C₄H₇O]* + Mo(cht)(CO)₃ → [C₄H₇O]Mo(cht)(CO)₂* + CO, where the inhibitor's group is in square brackets", "sort": "an attack at a lone pair of the inhibitor's O", "lengths_at_its_top_Å": {"Mo–C, parting": 3.74, "Mo–O, forming": 2.73}, "reaction_energy_with_the_by_product_in_the_gas_eV": {"r²SCAN+rVV10": 2.0, "rev-vdW-DF2": 2.33, "optB88-vdW": 1.92, "spread": "0.41 eV (21%)"}, "desorption_barrier_of_the_by_product_eV": "The products lie under 0.1 eV higher apart than where the path ended, which may be a strained state.", "vibrations": "estimated", "log10_prefactor_per_second_at_250_C": 11.2}, "other_reactions": [{"equation": "Mo(cht)(CO)₃ → C₁₀H₇MoO₃* + H*, by C–H scission, on the face's metal atoms", "doubts": ["Its way in between the inhibitors wasn't followed all the way from the gas, and may have a higher point.", "Some of these results are doubtful; see the notes after them."], "r²SCAN+rVV10": {"reaction_energy_eV": 1.86}, "notes_on_the_results": {"doubts": ["Its product has a MoC₁₀H₇O₃ with no bond to the face or the layer. Whether that would stay wasn't calculated."]}}]}}, "precursor_on_a_layer_with_one_molecule_missing": {"TiN(100)": {"cell": "1.78 nm², with 268 atoms in the slab and its layer, 2×2 k-points and a cutoff of 540 eV", "not_searched": ["The clean face's reaction Mo(cht)(CO)₃ → C₁₀H₇MoO₃* + H*, by C–H scission, with the H going to the face's N wasn't searched here.", "The clean face's reaction Mo(cht)(CO)₃ → MoC₁₀H₈O₃*, with new covalent bonds wasn't searched here.", "The products of scission of its Mo–CO bond didn't keep their bonds as DFT relaxed them.", "The products of scission of one of its C–H bonds on the face's metal atoms didn't keep their bonds as DFT relaxed them."], "whole_molecule": {"held_by": "no bond or hydrogen bond, going by distances", "shortest_distances_Å": {"its C to an inhibitor's H": 2.58}, "height_of_its_Mo_above_the_undisturbed_layer's_highest_heavy_atom_Å": 1.5, "bader_charge_of_the_bound_molecule_e": -0.01, "binding_energy_eV": {"r²SCAN+rVV10": -0.67, "rev-vdW-DF2": -0.48, "optB88-vdW": -0.82, "spread": "0.34 eV (51%)"}, "vibrations": "estimated", "desorption": {"log10_prefactor_per_second_at_250_C": 17.9, "log10_rate_constant_per_second": {"r²SCAN+rVV10": [11.3, 12.6, "at once"], "rev-vdW-DF2": ["at once", "at once", "at once"], "optB88-vdW": [9.5, 11.1, 12.2]}}}}}, "comparison": {"about": "These are calculated steps on ideal slabs, and no forecast of whether or where a film grows, even where the methods agree. A rule that we built on such steps called 22 of 50 published cases of selective deposition rightly (44%), where always saying “no selectivity” gets 25. What follows comes from the same states as the rates above. The precursor's uptake is how often an empty site gains it for at least a second. Where the bound molecule stays that long, every collision is assumed to count, less any that a calculated saddle before that state turns back. Otherwise it's the collisions times the chance of its likeliest reaction that leaves its central atom there. It has a range where a product can fall back or carry that atom off, or where the whole molecule, if it ignored its neighbours, would fill most sites but leaves within a second, as the further step that uses that state up takes a second or no time. Where r²SCAN+rVV10 has a by-product leave within that second, its calculated exit is the further step, and gives no range. By our own criterion the inhibitor stays where a lone molecule takes the layer's form within 100 s at 100 Pa, and then can't return to the gas within a second. A form that loses an H to a metal, or an acidic one to a bare metallic nitride's N or a metal's adsorbed O (whose hop to the metal is assumed), stays instead unless it's over 0.2 eV uphill in free energy, with that H adsorbed or gone as H₂ at 0.1 Pa, and always where we lack the H's energy. The layer is then taken to be complete, unless heat removes one of its molecules, or takes one over the top of a scission on a metal (other than a β hydrogen's), within a second, which may only thin it, and the precursor then has no rate. Nor has it where a form that wouldn't last crosses such a top, or loses one of two fragments other than H, sooner than it returns to the gas. Otherwise, where no form stays the surface is taken to be clean, though a few molecules may still break there, and where only another form does, whose layer wasn't calculated, the precursor has no rate. A layer is full by our own cut-off on what a further molecule gains, and a missing molecule's site is as it was before the inhibitor came. Further bonds, cross-links and reactions of a molecule's leftover ligands are left out, and only a few sorts of loss were searched. A form that has given off a by-product is assumed not to return, though on a hydroxylated oxide it might, by taking a neighbouring OH's proton.", "the_inhibitor's_fate": {"TiN(100)": {"note": "These leave out its decomposition, which has no calculated rate.", "r²SCAN+rVV10": ["stays unless it decomposes", "stays unless it decomposes", "stays unless it decomposes"], "rev-vdW-DF2": ["stays unless it decomposes", "stays unless it decomposes", "stays unless it decomposes"], "optB88-vdW": ["stays unless it decomposes", "stays unless it decomposes", "stays unless it decomposes"]}, "SiO₂": {"r²SCAN+rVV10": ["reacts too slowly to stay", "reacts too slowly to stay", "reacts too slowly to stay"], "rev-vdW-DF2": ["reacts too slowly to stay", "reacts too slowly to stay", "reacts too slowly to stay"], "optB88-vdW": ["reacts too slowly to stay", "reacts too slowly to stay", "reacts too slowly to stay"], "HSE06-D3(BJ)": ["reacts too slowly to stay", "reacts too slowly to stay", "reacts too slowly to stay"], "ωB97M-V": ["reacts too slowly to stay", "reacts too slowly to stay", "reacts too slowly to stay"]}}, "log10_of_the_precursor's_uptake_on_TiN(100)_over_that_on_SiO₂": {"without the inhibitor": {"r²SCAN+rVV10": [6.4, "5.8 to 8.5", "5.7 to 10.0"], "rev-vdW-DF2": ["5.8 to 7.6", "5.7 to 9.6", "3.5 to 11.0"], "optB88-vdW": ["0.0 to 3.7", "2.8 to 6.5", "2.8 to 7.9"], "spread": [6.4, 3.1, 3.1]}}, "at_250_C": {"the inhibitor": "By r²SCAN+rVV10, on TiN(100) the inhibitor stays unless it decomposes, and on SiO₂ it reacts too slowly to stay. On TiN(100) the layer's form lasts only if the H that it loses is carried off. On TiN(100) no rate is given for the layer's loss by heat.", "without the inhibitor": "By r²SCAN+rVV10, on TiN(100) the precursor binds by 2.3 eV and stays, and is assumed to be taken up at every collision, which is an upper limit, as any barrier on its way in is left out. On TiN(100) its bound state already has a bond far longer than in the gas, and so is partly reacted. On SiO₂ the precursor is taken up by reacting (O–H* + Mo(cht)(CO)₃ → O–Mo(CO)₃(cht·H)*), at about 10^-4 s⁻¹, or at about 10^-2 s⁻¹ if that product, which can fall back, is used up at once. On SiO₂ that reaction may have an easier way than the one that is given, so the rate may be too low. Its calculated uptake is at least tenfold faster on TiN(100) by all 3 methods."}}}